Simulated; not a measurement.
{"formula": "BiFe2Si2O9", "space_group": "P1", "property": "magnetic ordering temperature, exchange couplings and magnons", "method": {"name": "r²SCAN+U+rVV10 (U = 2.5 eV on Fe) fit to collinear orders' energies, with a classical Monte Carlo", "program": "The DFT code and UppASD 6.0.2", "known_error": "On oxides and fluorides with a U it was mostly too low, and came within a quarter of the measured ordering temperature for 7 of 9 in our first test but only 1 of 11 in a second, where it gave 0.1 to 2 times the measured one, and it was far too high for a ferromagnetic iodide."}, "notes": ["These values belong to the calculated collinear order, which may well not be the real one, and another order would have others.", "The couplings are from the energies of collinear orders, with the relaxed crystal held. 21 runs were made, in cells of up to 56 atoms. The k-meshes have 16 to 30 points.", "The model leaves out anisotropy, which can hold a collinear order against a small gain.", "The Curie–Weiss temperature is much rougher than an ordering temperature, and can have the wrong sign where couplings compete.", "A coupling's neighbours are the number of such pairs that an atom of its first site has, on average.", "With a U the couplings and magnons may still be too strong. Classical spins order too low, which can hide that in the temperature.", "An element's sites are numbered as they come in the structure.", "The values leave out spin–orbit coupling.", "The remaining notes are on the crystal's structure and ground state.", "In our tests on oxides, the gap in r²SCAN with a U missed measured ones by 0.5 eV on average, and was about as often too wide as too narrow.", "r²SCAN+U+rVV10 can choose the wrong magnetic order, or give one to a crystal that really has none."], "caution": "Some of these results are doubtful; see the notes after them.", "values": {"curie_temperature_K": null, "mean_field_temperature_K": 119, "curie_weiss_temperature_K": -112, "model_keeps_the_order": false, "magnon_bandwidth_meV": null, "mean_spins_with_what_they_induce_μB": {"Fe2": 5.0, "Fe1": 4.0}, "chief_couplings": [{"pair": "Fe2–Fe1", "distance_Å": 2.88, "neighbours": 1, "spins": "opposed", "J_meV": -29.0}, {"pair": "Fe2–Fe1", "distance_Å": 3.05, "neighbours": 1, "spins": "opposed", "J_meV": 0.03}, {"pair": "Fe2–Fe1", "distance_Å": 3.06, "neighbours": 1, "spins": "opposed", "J_meV": 0.08}, {"pair": "Fe2–Fe1", "distance_Å": 5.94, "neighbours": 1, "spins": "opposed", "J_meV": -0.6}, {"pair": "Fe2–Fe1", "distance_Å": 5.99, "neighbours": 1, "spins": "opposed", "J_meV": -0.6}, {"pair": "Fe2–Fe2", "distance_Å": 5.15, "neighbours": 2, "spins": "parallel", "J_meV": -0.15}, {"pair": "Fe2–Fe2", "distance_Å": 5.23, "neighbours": 2, "spins": "parallel", "J_meV": -0.09}, {"pair": "Fe1–Fe1", "distance_Å": 5.15, "neighbours": 2, "spins": "parallel", "J_meV": -0.6}, {"pair": "Fe1–Fe1", "distance_Å": 5.19, "neighbours": 2, "spins": "parallel", "J_meV": 1.1}, {"pair": "Fe1–Fe1", "distance_Å": 5.23, "neighbours": 2, "spins": "parallel", "J_meV": 0.4}]}, "structure": {"cell": {"a": 5.147, "b": 5.186, "c": 7.639, "alpha": 95.53, "beta": 96.46, "gamma": 119.22}, "sites": [["Bi", "1a", 0, 0, 0], ["Fe", "1a", 0.4322, 0.7516, 0.2823], ["Fe", "1a", 0.7521, 0.4262, 0.2756], ["Si", "1a", 0.2155, 0.5515, 0.6498], ["Si", "1a", 0.5533, 0.2075, 0.6474], ["O", "1a", 0.0682, 0.7021, 0.148], ["O", "1a", 0.1315, 0.5085, 0.4372], ["O", "1a", 0.3927, 0.4009, 0.1324], ["O", "1a", 0.4022, 0.9069, 0.738], ["O", "1a", 0.4178, 0.4111, 0.7224], ["O", "1a", 0.4992, 0.1327, 0.4342], ["O", "1a", 0.6943, 0.0454, 0.1435], ["O", "1a", 0.7244, 0.7502, 0.4186], ["O", "1a", 0.9122, 0.3941, 0.7378]], "relaxed_in": "r²SCAN+U+rVV10 (U = 2.5 eV on Fe)", "starting_structure": "a calculated one from the Alexandria database"}, "ground_state": {"method": "r²SCAN+U+rVV10", "program": "dft", "energy_above_hull_meV_per_atom": 82, "magnetic_order": "ferrimagnetic", "kind_of_order_is_decided_in_this_method": false}, "notes_on_the_results": {"notes": ["They are fitted to E = −Σ J e·e over pairs of unit vectors, so a positive J favours parallel spins. There are 12 couplings, out to 7.6 Å, which take in those of longer bonds. Of the couplings, 2 are too small to tell from none, and taken as none. The fit has no separate term for one bond within that reach, at 6.04 Å, so its coupling is either missing or taken in by others. The fit misses the energies by 0.02 meV per spin, where those energies span 30 meV per spin.", "All of one atom's couplings add up to: Fe2 +29.6, Fe1 +31.8 meV. In such a sum each counts as positive where it favours this order. In the model, parallel spins lie 30 meV per spin above this order, with the structure held.", "Cooled in UppASD, the model ends in a spiral or canted state, 0.04 meV per spin below this order. That gain is 0.3% of the cooled state's energy. In that state the Fe1–Fe1 pairs at 5.15 Å that are parallel in this order have a mean cosine of +0.08, and the Fe1–Fe1 pairs at 5.19 Å that are parallel in this order have a mean cosine of +0.62.", "In a classical Monte Carlo (UppASD) the cooled state orders at 4.3 K, against 119 K in mean field. Since that state isn't the collinear order that was calculated, only the mean-field figure, which is nearly the same for both, is given as a value. In one direction its order has next to no stiffness, since its layers or chains are hardly coupled or since couplings cancel, and a lone layer or chain of such spins never quite orders. So the Monte Carlo's figure is only an estimate: the temperature at which the order spreads across the finite sample that was simulated, or across one of its layers. Whether and where the real crystal orders would depend on its anisotropy and on quantum fluctuations, which are left out. In a ferrimagnet the Curie–Weiss temperature describes only the susceptibility far above the transition, and says little about the transition itself.", "With the same couplings, quantum spins that all had one S would have mean-field and Curie–Weiss temperatures (S + 1)/S times as large as these classical ones. But the model's moments differ in size, and if the real spins do too, no such factor holds.", "The remaining notes are on the crystal's structure and ground state.", "The crystal's relaxation began in space group Cm with 14 atoms in the primitive cell, and didn't keep that symmetry.", "The magnetic order is undecided, since the lowest states are too close to rank with confidence.", "The gap depends on the order: in r²SCAN+U+rVV10 and on the same k-points, another state, with opposed spins and no net moment, has a gap that is 0.15 eV wider.", "Against the structure on which the magnetic orders were first compared, the lowest one's relaxation shifts atoms by up to 0.12 Å."]}, "run_times": {"this_property": ["r²SCAN+U+rVV10 single point, 21 runs (spin-polarised): from 13 s (28 atoms, 30 k-points) to 68 s (56 atoms, 3×3×3 k-mesh) on 16 vCPUs, summing to 12 min.", "UppASD, classical Heisenberg Monte Carlo temperature scan with the model's ground state (4 spins and 20 couplings per cell, supercells of some thousands of spins): 2.3 min on 16 vCPUs (AMD EPYC).", "Together these used 3.9 vCPU-hours."]}}